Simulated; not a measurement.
{"formula": "Fe4Pd5Au", "space_group": "P4/mmm", "property": "electric field gradients and quadrupole couplings", "method": {"name": "r²SCAN", "program": "our DFT code", "known_error": "These runs use our DFT code's usual PAW data, as the ground state did."}, "notes": ["The gradients are for atoms at rest. Vzz is the tensor's principal value of largest size. A coupling is the size of eQVzz/h, for the isotope's tabulated quadrupole moment Q (Stone, IAEA, INDC(NDS)-0833, 2021). A site's number counts its element's sites in the structure's order.", "Spin–orbit coupling is left out, which can move the gradients at and beside Au. In our tests it moved some heavy elements' by next to nothing, and Bi's in Bi₂Se₃ by over half.", "The gradients are those of the magnetic state, whose order, uneven filling of the orbitals or slight distortion can give a site a gradient or an asymmetry that the structure's symmetry forbids. Where it makes a site's atoms differ, the largest is given. An NQR line leaves out the hyperfine field of that order, which would split it.", "The remaining notes are on the crystal's structure and ground state.", "r²SCAN puts the magnetic metals Cr, Fe and Co too low in energy beside many of their compounds, so one that has been made can seem unstable, most of all where that element is among its competing phases.", "r²SCAN can give a metal moments that are too large, or that the real one lacks, and can choose the wrong order."], "caution": "The crystal's structure or ground state is in some doubt; see the notes after the results.", "values": {"sites": {"Fe1": {"Vzz_1e21_V_per_m2": 3.91, "asymmetry": 0.0}, "Fe2": {"Vzz_1e21_V_per_m2": 3.42, "asymmetry": 0.0}, "Pd1": {"Vzz_1e21_V_per_m2": 2.82, "asymmetry": 0.0, "isotope": "105Pd", "quadrupole_coupling_size_MHz": 45.0, "highest_NQR_line_MHz": 13.5}, "Pd2": {"Vzz_1e21_V_per_m2": 2.3, "asymmetry": 0.0, "isotope": "105Pd", "quadrupole_coupling_size_MHz": 36.6, "highest_NQR_line_MHz": 11.0}, "Pd3": {"Vzz_1e21_V_per_m2": 2.55, "asymmetry": 0.0, "isotope": "105Pd", "quadrupole_coupling_size_MHz": 40.7, "highest_NQR_line_MHz": 12.2}, "Au": {"Vzz_1e21_V_per_m2": 5.36, "asymmetry": 0.0, "Vzz_axis": "along c", "isotope": "197Au", "quadrupole_coupling_size_MHz": 70.9, "highest_NQR_line_MHz": 35.5}}}, "structure": {"cell": {"a": 2.74, "c": 18.966}, "sites": [["Fe", "2g", 0, 0, 0.0973], ["Fe", "2g", 0, 0, 0.2919], ["Pd", "1c", 0.5, 0.5, 0], ["Pd", "2h", 0.5, 0.5, 0.1944], ["Pd", "2h", 0.5, 0.5, 0.386], ["Au", "1b", 0, 0, 0.5]], "relaxed_in": "r²SCAN", "starting_structure": "a calculated one from the Alexandria database"}, "ground_state": {"method": "r²SCAN", "program": "our DFT code", "energy_above_hull_meV_per_atom": 15, "magnetic_order": "ferromagnetic", "kind_of_order_is_decided_in_this_method": false}, "notes_on_the_results": {"notes": ["By Löwdin's projections in our DFT code, Au's d orbitals hold 9.73 electrons, and dxy + dx²−y² − (dxz + dyz)/2 − dz² is −0.02, with z along the axis of Vzz. These counts move charge from anions to cations, so they compare only between sites with like neighbours, and to about 0.03 electron. A positive imbalance makes Vzz more positive, but uneven p orbitals, which aren't counted, often outweigh it.", "The gradient at Pd1, Pd2 and Pd3 is what is left of large parts that cancel. In our repeats of gradients over 0.3 × 10²¹ V/m² that passed our other checks, our DFT code's and VASP's sizes differed by over a quarter at 3 of 36 sites of Pd.", "The gradient at Au is less sure than the known error says. Those of linear gold(I) were 11 to 38% too small, and those of square-planar gold(III) up to 1.9 mm/s off, most of all where the measured one is near zero.", "At Fe1, Fe2, Pd1, Pd2 and Pd3, a coarser mesh of k-points may change the gradient by up to a quarter, or by 0.04 × 10²¹ V/m² where it is small.", "The remaining notes are on the crystal's structure and ground state.", "The magnetic order is undecided, since the lowest states are too close to rank with confidence."]}, "run_times": {"this_property": ["Our DFT code, r²SCAN single point with electric field gradients (10 atoms, 2,646 k-points, spin-polarised): 3.0 min on 16 vCPUs (Intel Xeon).", "Our DFT code, r²SCAN single point with electric field gradients on a coarser k-mesh as a check (10 atoms, 1,296 k-points, spin-polarised): 2.7 min on 4 vCPUs (Intel Xeon).", "Our DFT code, r²SCAN single point (10 atoms, 676 k-points, spin-polarised): 36 s on 16 vCPUs (AMD EPYC).", "Together these used 67 vCPU-minutes."]}}